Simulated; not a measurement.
{"formula": "Ga2SnSb", "space_group": "I-42d", "property": "Mössbauer parameters", "of": {"nucleus": "119Sn"}, "method": {"name": "r²SCAN+rVV10", "program": "dft", "known_error": "In our tests its isomer shifts missed 27 measured ones by 0.12 mm/s on average, and its splittings were typically a quarter off, and too large for tin(II)."}, "notes": ["The parameters are for atoms at rest. Velocities are for the γ ray of 23.87 keV. The splitting has the sign of eQVzz, for the excited level's tabulated quadrupole moment Q of −132 mb (Stone, IAEA, INDC(NDS)-0833, 2021).", "The isomer shift is against CaSnO₃ or SnO₂, from the density at the nucleus by a straight line that is fitted to the measured shifts of 27 sites. How well it ranks similar crystals hasn't been tested.", "Spin–orbit coupling is left out, which can move the gradients at and beside Sn and Sb. In our tests it moved some heavy elements' by next to nothing, and Bi's in Bi₂Se₃ by over half."], "structure": {"cell": {"a": 6.171, "c": 12.012}, "sites": [["Ga", "8d", 0.2495, 0.25, 0.125], ["Sn", "4a", 0, 0, 0], ["Sb", "4b", 0, 0, 0.5]], "relaxed_in": "r²SCAN+rVV10", "starting_structure": "a calculated one from the Alexandria database"}, "values": {"sites": {"Sn": {"isomer_shift_mm_per_s": 2.06, "quadrupole_splitting_mm_per_s": -0.41, "Vzz_1e21_V_per_m2": 4.94, "asymmetry": 0, "Vzz_axis": "along c"}}}, "ground_state": {"method": "r²SCAN+rVV10", "program": "dft", "energy_above_hull_meV_per_atom": 100, "magnetic_order": "none"}, "notes_on_the_results": {"notes": ["By Löwdin's projections, Sn's valence shell holds 1.26 s and 2.52 p electrons, of which the p orbital along the axis of Vzz holds 0.80 electrons, and the two across it 0.86 each on average. These counts move charge from anions to cations, so they compare only between sites with like neighbours, and to about 0.03 electron. In our tests an imbalance of under 0.2 electron followed the gradient poorly. In a few test crystals an s electron was worth about +3.6 mm/s of shift, and a p electron −0.4."]}, "run_times": {"this_property": ["r²SCAN+rVV10 single point with electric field gradients, 2 runs (8 atoms): 13 s (864 k-points) and 29 s (2,025 k-points) on 16 vCPUs (AMD EPYC).", "r²SCAN+rVV10 single point (8 atoms, 392 k-points): 42 s on 4 vCPUs (AMD EPYC).", "Together these used 14 vCPU-minutes."]}}